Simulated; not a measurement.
{"formula": "Zn2Mo3O8", "space_group": "P6_3mc", "property": "an insulator's gap by self-consistent GW, the same whatever the starting functional", "method": {"name": "QSGW, starting from the crystal as relaxed in r²SCAN+U (U = 2.7 eV on Mo)", "program": "VASP 6.6.1; our DFT code", "as_run": ["QSGW, by VASP on top of our DFT code's G₀W₀, on the structure that r²SCAN+U relaxed in our DFT code, without spin–orbit coupling or phonons. Starting from HSE06, the levels and orbitals are iterated in both G and the screening."], "by_quantity": ["band gap, least direct gap: QSGW"], "in_general": "Quasiparticle self-consistent GW iterates the levels and orbitals until they reproduce themselves, so it doesn't depend on the starting functional. Its screening lacks the attraction between electrons and holes and is too weak, so its gaps were 0.55 eV wider than measured ones on average over 154 crystals (Großmann and colleagues, 2025). Spin–orbit coupling and phonons, which both narrow gaps, are left out. Our DFT code calculates the first step and VASP the further cycles. Our own scripts extrapolate the first step in plane waves and k-points, add the cycles' change, corrected for their coarse mesh, and interpolate onto denser bands."}, "values": {"band_gap_by_QSGW_in_eV": 3.48, "least_direct_gap_by_QSGW_in_eV": 3.51}, "structure": {"cell": {"a": 5.773, "c": 9.91}, "sites": [["Zn", "2b", "1/3", "2/3", 0], ["Zn", "2b", "1/3", "2/3", 0.4318], ["Mo", "6c", 0.1454, 0.8546, 0.6982], ["O", "2a", 0, 0, 0.0554], ["O", "2b", "1/3", "2/3", 0.8039], ["O", "6c", 0.1669, 0.8331, 0.3146], ["O", "6c", 0.4882, 0.5118, 0.5831]], "relaxed_in": "r²SCAN+U (U = 2.7 eV on Mo)", "starting_structure": "a measured one from the Crystallography Open Database"}, "notes_on_the_results": {"notes": ["QSGW, by VASP on top of our DFT code's G₀W₀, on the structure that r²SCAN+U relaxed in our DFT code, without spin–orbit coupling or phonons. Starting from HSE06, the levels and orbitals are iterated in both G and the screening.", "Band gap by QSGW: 3.48 eV, indirect, from a point near k = (0.38, 0.19, 0) to M. At their nearest, the two edges' k-points lie 0.21 Å⁻¹ apart. The least direct gap is 3.51 eV, at M. Other k-points, in another valley or along a flat band, lie so near an edge in energy that whether the gap is direct is too close to tell. Taken at face value, the valence band is 0.02 eV lower at H than at a point near k = (0.38, 0.19, 0), and the conduction band is 0.02 eV higher at L than at M. Here k is in the reciprocal axes of the conventional cell.", "Between the two edge states HSE06 gives a gap of 2.91 eV, one step of GW from it gives 3.31 and QSGW gives 3.48."], "on_the_method": {"caveats": ["The numerical error is about ±0.13 eV, its largest part from interpolating between the mesh's k-points."], "uncertainty_of_the_calculation": {"band gap": "0.13 eV"}}}, "run_times": {"this_calculation": ["Our DFT code, G₀W₀@HSE06 quasiparticle energies with their ground state (26 atoms, 2×2×2 k-mesh, 764 bands, 100 eV screening cutoff): 88 s on 4 vCPUs (AMD EPYC).", "Our DFT code, G₀W₀@HSE06 quasiparticle energies with their ground state (26 atoms, 24 k-points, 764 bands, 100 eV screening cutoff): 2.4 min on 16 vCPUs (AMD EPYC).", "Our DFT code, G₀W₀@r²SCAN quasiparticle energies with their ground state, 3 runs (26 atoms, 4 k-points): from 20 s (764 bands, 100 eV screening cutoff) to 77 s (1,507 bands, 165 eV screening cutoff) on 4 vCPUs (AMD EPYC), summing to 2.2 min.", "Our DFT code, G₀W₀@r²SCAN quasiparticle energies with their ground state (26 atoms, 4 k-points, 2,853 bands, 260 eV screening cutoff): 88 s on 16 vCPUs (AMD EPYC).", "Our DFT code, r²SCAN+U single point with band energies (26 atoms, 196 k-points, bands at 4 k-points): 35 s on 4 vCPUs (Intel Xeon 6975P-C)."]}}